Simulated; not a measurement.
{"formula": "Li7SbO6", "space_group": "R3", "property": "dielectric response", "method": {"name": "r²SCAN perturbation theory, at 0 K", "program": "dft", "known_error": "In our tests against measurements, in r²SCAN, electronic permittivities of main-group and closed-shell compounds were typically 4% too high (65 crystals), and static ones under 20 were 4% off (85, mostly measured at room temperature)."}, "notes": ["The indices and the reflectance, at normal incidence, hold well below the gap and above the vibrations, and the polarisability is by Clausius and Mossotti's relation. A single permittivity is a mean over directions, and the single index and the reflectance follow from the mean electronic permittivity. The principal indices are listed lowest first, and the birefringence is their spread.", "Tensors have x along a and y in the plane of a and b, and a Born tensor is that of the atom at its site's listed position, with a row for each direction of the field. An element's sites are numbered in the structure's order.", "The listed frequencies are harmonic, at Γ and transverse, with each degenerate set given once. Stability away from Γ wasn't calculated.", "The static permittivity is for a cell that keeps its shape, so it leaves out any part from a piezoelectric strain.", "The values leave out spin–orbit coupling.", "The remaining notes are on the crystal's structure and ground state.", "A real form can lie above another if it is made at high pressure or temperature. DFT can also misrank two forms, as r²SCAN puts rutile above anatase, and hcp Co above bcc.", "The gap in r²SCAN is typically 20 to 30% too narrow, by our tests."], "structure": {"cell": {"a": 5.535, "c": 14.513}, "sites": [["Li", "3a", 0, 0, 0], ["Li", "9b", 0.0058, 0.3906, 0.4609], ["Li", "9b", 0.0161, 0.7322, 0.565], ["Sb", "3a", 0, 0, 0.3475], ["O", "9b", 0.0484, 0.6738, 0.0962], ["O", "9b", 0.0573, 0.3538, 0.9325]], "relaxed_in": "r²SCAN", "starting_structure": "a calculated one from the Materials Project"}, "values": {"static_permittivity": 9.14, "electronic_permittivity": 2.98, "ionic_permittivity": 6.15, "refractive_index": 1.73, "principal_refractive_indices": [1.718, 1.718, 1.746], "birefringence": 0.027, "reflectance_below_the_gap": 0.071, "electronic_polarisability_Å3_per_formula_unit": 12.2, "static_permittivity_tensor": [[8.54, 0, 0], [0, 8.54, 0], [0, 0, 10.3]], "electronic_permittivity_tensor": [[2.95, 0, 0], [0, 2.95, 0], [0, 0, 3.05]], "born_charges_e": [{"site": "Li1", "mean": 1.05, "tensor": [[1.16, 0.02, 0], [-0.02, 1.16, 0], [0, 0, 0.81]]}, {"site": "Li2", "mean": 1.0, "tensor": [[0.88, -0.16, -0.13], [-0.17, 1.05, 0.05], [-0.01, 0.01, 1.07]]}, {"site": "Li3", "mean": 1.0, "tensor": [[0.88, 0.14, 0.05], [0.18, 1.03, -0.14], [0.06, -0.05, 1.07]]}, {"site": "Sb", "mean": 4.13, "tensor": [[4.09, 0, 0], [0, 4.09, 0], [0, 0, 4.2]]}, {"site": "O1", "mean": -1.85, "tensor": [[-2.08, 0.11, 0.39], [0.09, -1.57, 0.06], [0.38, 0.06, -1.91]]}, {"site": "O2", "mean": -1.87, "tensor": [[-1.69, -0.2, -0.2], [-0.2, -2.01, -0.37], [-0.23, -0.33, -1.91]]}], "infrared_active_frequencies_cm-1": [191, 243, 247, 277, 307, 324, 343, 346, 359, 386, 389, 432, 439, 445, 449, 477, 483, 519, 539, 574, 576, 581, 599, 615, 656, 700], "permittivity_that_each_adds": [0.87, 0.07, 0.33, 0.07, 0.35, 0.12, 1.2, 0.11, 0.25, 0.05, 0.38, 0.5, 0.12, 0.15, 0.47, 0.0, 0.22, 0.0, 0.1, 0.05, 0.14, 0.1, 0.22, 0.03, 0.23, 0.02], "other_optical_frequencies_cm-1": [], "highest_polar_longitudinal_frequency_cm-1": 784}, "ground_state": {"method": "r²SCAN", "program": "dft", "energy_above_hull_meV_per_atom": 23, "magnetic_order": "none"}, "notes_on_the_results": {"notes": ["Of the 6.15 that the ions add to the mean permittivity, 1.20 comes from the vibration at 343 cm⁻¹ (kinetic energy 61% O, 23% Li and 16% Sb), 0.87 from that at 191 cm⁻¹ (63% O and 37% Li) and 0.50 from that at 432 cm⁻¹ (61% O and 39% Li). The polar vibrations' mean frequency, weighted by what each adds and taken over inverse squares, is 315 cm⁻¹.", "The lowest optical vibration's kinetic energy is 63% O and 37% Li, and the highest one's 83% O and 15% Li.", "The remaining notes are on the crystal's structure and ground state.", "Another structure of this formula, one from the Materials Project in space group P1, lies 17 meV per atom below the crystal."]}, "run_times": {"this_property": ["r²SCAN DFPT Γ-point phonons, permittivity and Born charges with their ground state (14 atoms, 4×4×4 k-mesh, further k-points of its own for the field's response): 16 s on 16 vCPUs (AMD EPYC)."]}}